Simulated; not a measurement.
{"formula": "C12H16FeN6O2S2", "space_group": "P-1", "property": "spin–orbit splittings at the band edges", "method": {"name": "r²SCAN with spin–orbit coupling", "program": "dft", "known_error": "In our tests on 11 semiconductors with no atom heavier than tellurium, r²SCAN's split-off energies were typically 5% under the measured ones (in Carrier and Wei, arXiv:cond-mat/0403409), while its gaps are usually too narrow, and its spin splittings have had only one test against measurement (Sakano et al., arXiv:1205.3005)."}, "notes": ["The bands, and so the gap, were made self-consistent with spin–orbit coupling, with no atom moved.", "The crystal has an inversion, which with time reversal keeps every level twofold, so no band's spins are split.", "Coordinates of k are in the reciprocal axes of the conventional cell."], "caution": "The crystal's structure or ground state is in some doubt; see the notes after the results.", "values": {"r²SCAN_gap_without_the_coupling_eV": 1.18, "r²SCAN_gap_with_the_coupling_eV": 1.17, "valence_top_at": "Γ", "conduction_bottom_at": "near k = (−0.47, 0.48, 0.24)", "valence_spin_splitting_meV": 0, "valence_spin_splitting_coefficient_α_eV_Å": 0, "conduction_spin_splitting_meV": 0, "conduction_spin_splitting_coefficient_α_eV_Å": 0}, "structure": {"cell": {"a": 6.74, "b": 7.611, "c": 9.047, "alpha": 108.07, "beta": 113.39, "gamma": 98.07}, "sites": [["Fe", "1a", 0, 0, 0], ["C", "2i", 0.0987, 0.294, 0.8804], ["C", "2i", 0.1258, 0.8177, 0.7097], ["C", "2i", 0.1893, 0.4789, 0.8988], ["C", "2i", 0.303, 0.3918, 0.1784], ["C", "2i", 0.4007, 0.5755, 0.1957], ["C", "2i", 0.4272, 0.2712, 0.6299], ["O", "2i", 0.2873, 0.9782, 0.1655], ["N", "2i", 0.0584, 0.8771, 0.8107], ["N", "2i", 0.1504, 0.2512, 0.0222], ["N", "2i", 0.3374, 0.6201, 0.0548], ["H", "2i", -0.0206, 0.1804, 0.7535], ["H", "2i", 0.1396, 0.5134, 0.7841], ["H", "2i", 0.2977, 0.1843, 0.6436], ["H", "2i", 0.3247, 0.8611, 0.1113], ["H", "2i", 0.3442, 0.358, 0.2927], ["H", "2i", 0.3452, 0.3348, 0.5382], ["H", "2i", 0.4307, 0.0844, 0.2343], ["H", "2i", 0.5059, 0.1722, 0.5736], ["S", "2i", 0.218, 0.7336, 0.5691]], "relaxed_in": "r²SCAN+rVV10", "starting_structure": "a measured one from the Crystallography Open Database"}, "ground_state": {"method": "r²SCAN+rVV10", "program": "dft", "energy_above_hull_meV_per_atom": 209, "magnetic_order": "none", "kind_of_order_is_decided_in_this_method": false}, "notes_on_the_results": {"notes": ["Without the coupling, neither edge is a threefold level that lies clear of the other bands, so no split-off energy is given.", "The remaining notes are on the crystal's structure and ground state.", "Its volume ends 12% smaller and its cell's b ends 6% shorter than in the measured structure from which it began. The calculation leaves out thermal and zero-point expansion.", "An atom of Fe has a shortest bond of 1.90 Å, against 2.11 in the starting structure. So it may have ended in a lower spin state than the real crystal's, and then the structure, moments and gap aren't the real one's.", "With one of its ions in another spin state, the crystal lies about as low, and the real one may be in that state.", "In our tests on crystals of molecules, so narrow a gap in r²SCAN+rVV10 was typically 40 to 50% narrower than HSE06's."]}, "run_times": {"this_property": ["r²SCAN single point, 2 runs (39 atoms): 6 s (36 k-points) and 19 s (112 k-points) on 16 vCPUs (AMD EPYC).", "r²SCAN single point with band energies, 2 runs (39 atoms, 36 k-points): 8 s (bands at 61 k-points) and 13 s (bands at 125 k-points) on 16 vCPUs (AMD EPYC).", "r²SCAN+SOC single point with band energies (39 atoms, 36 k-points, with a search for the band edges over many further k-points): 24 s on 16 vCPUs (AMD EPYC).", "Together these used 19 vCPU-minutes."]}}